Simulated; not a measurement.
{"formula": "Ba2ZnGa3Al4", "space_group": "P-4m2", "property": "orbital make-up of the electronic states", "method": {"name": "r²SCAN, with Löwdin's projections of the states", "program": "our DFT code", "known_error": "In our tests on 61 crystals, our DFT code and VASP agreed within 0.05 eV on a centre and 1 point on a share nine times in ten, but another choice of orbitals often changes a share by 10 to 60% of itself, and typically moves a centre by 0.1 eV, or by 0.3 for an early metal's d and 0.7 for a metal's p."}, "notes": ["Our DFT code projects the states on free atoms' orbitals, made orthogonal by Löwdin's method, and our own script averages over energy, so counts and shares are approximate.", "A shell's centre is the mean energy of the middle 80% of its filled states, over all its element's atoms, and its marks are the means around their 10% and 90% points. Its count includes its share of the bonds, so a formally empty shell has one too.", "In our tests against measurement (in arXiv:1505.05245 and arXiv:2007.11150), r²SCAN put the d states of Zn and Cd 1.6 to 3.2 eV too high.", "Energies are from the Fermi level, and states are counted down to −17 eV. A shell may have gaps between its marks, so its centre is a mean and needn't be a level. Weight in a distant band can pull a mark far out, and the centre too.", "Densities of states are of both spins, and are converged to about 5%, except beside narrow peaks and in dips. Those at the Fermi level are averaged over about 0.1 eV, so beside a steep edge they take in its tail.", "The rest of the states lies in shells that aren't named, such as most elements' outer s, or in no orbital, as between the atoms. Most metals' empty p shells aren't projected on, so their neighbours' counts and shares take in part of that weight.", "The empty d shell of Ba is projected on for the shares, and not for the counts.", "The d shell of Ba is wide enough to take in part of the neighbours' states, so its weight at the Fermi level can be too high.", "These states are calculated without spin–orbit coupling, which would split Ba 5p."], "values": {"filled_shells": {"Ba 5p": {"electrons_per_atom": 5.9, "centre_eV": -13.43, "lower_mark_eV": -13.6, "upper_mark_eV": -12.0}, "Zn 3d": {"electrons_per_atom": 10.0, "centre_eV": -7.36, "lower_mark_eV": -7.6, "upper_mark_eV": -7.1}, "Ga 4s": {"electrons_per_atom": 1.1, "centre_eV": -6.53, "lower_mark_eV": -8.7, "upper_mark_eV": -2.8}, "Ga 4p": {"electrons_per_atom": 2.6, "centre_eV": -2.75, "lower_mark_eV": -7.0, "upper_mark_eV": -0.7}, "Al 3p": {"electrons_per_atom": 2.3, "centre_eV": -2.99, "lower_mark_eV": -8.4, "upper_mark_eV": -0.6}}, "states_at_the_fermi_level_per_eV_per_atom": 0.24, "mean_states_per_eV_per_atom_in_ranges_from_the_fermi_level": {"−1.5 to 0 eV": 0.44, "−0.3 to 0 eV": 0.31, "0 to 0.3 eV": 0.22, "0 to 1.5 eV": 0.31}, "shares_at_the_fermi_level_percent": {"Al 3p": 33, "Ga 4p": 27, "Ba 5d": 20, "Ga 4s": 3, "the rest": 17}, "states_at_the_fermi_level_per_eV_per_atom_of_its_element": {"Ba 5d": 0.24, "Zn 3d": 0.008, "Ga 4s": 0.024, "Ga 4p": 0.22, "Al 3p": 0.2}}, "structure": {"cell": {"a": 4.505, "c": 11.094}, "sites": [["Ba", "2g", 0, 0.5, 0.2479], ["Zn", "1a", 0, 0, 0], ["Ga", "1b", 0.5, 0.5, 0], ["Ga", "2g", 0, 0.5, 0.6328], ["Al", "1c", 0.5, 0.5, 0.5], ["Al", "1d", 0, 0, 0.5], ["Al", "2g", 0, 0.5, 0.8742]], "relaxed_in": "r²SCAN", "starting_structure": "a calculated one from the Alexandria database"}, "ground_state": {"method": "r²SCAN", "program": "our DFT code", "energy_above_hull_meV_per_atom": 18, "magnetic_order": "none"}, "notes_on_the_results": {"notes": ["Within 1.5 eV of the Fermi level the density of states, per eV and atom and averaged over about 0.1 eV, is highest (0.61) at −0.95 eV. It stays above half of that from −2.83 to −0.23 eV, which reaches beyond those 1.5 eV. Within 1.5 eV of the Fermi level it is lowest (0.20) at +0.55 eV."]}, "run_times": {"this_property": ["Our DFT code, r²SCAN single point with density of states, 2 runs (10 atoms, 256 k-points, 1,350-point k-mesh for the density of states): 27 to 30 s each on 16 vCPUs (AMD EPYC).", "Of these, the runs added for the analysis of the shells (methods run: r²SCAN) used 8.0 vCPU-minutes.", "Of these, the runs added for the analysis of the Fermi level (methods run: r²SCAN) used 7.2 vCPU-minutes.", "A calculation may also rest on runs that weren't added for it."]}}